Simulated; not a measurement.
{"formula": "CaBiTiO5", "space_group": "P2_1/c", "property": "plasma frequency and Fermi velocity", "method": {"name": "r²SCAN", "program": "The DFT code and BoltzTraP2 26.3.1", "known_error": "In our tests on 28 metals, its plasma frequencies missed the measured ones by 13% in the median and were mostly too high, most of all in the magnets Fe and FeSn, at 1.7 and 2.6 times the measured."}, "notes": ["BoltzTraP2 interpolated the bands from 885 irreducible k-points. The sums over the Fermi surface are at 300 K, without spin–orbit coupling. The plasma frequency is Drude's, unscreened. All electrons are taken to have one mean free path λ, which isn't calculated. Correlations that make electrons heavier are left out."], "caution": "The crystal's structure or ground state is in some doubt; see the notes after the results.", "values": {"plasma_frequency_eV": 0.74, "rms_fermi_velocity_1e5_m_per_s": 1.59, "resistivity_times_mean_free_path_1e-16_ohm_m2": 158, "lowest_plasma_frequency_eV": 0.3, "highest_plasma_frequency_eV": 0.95, "resistivity_times_mean_free_path_along_best_axis_1e-16_ohm_m2": 102, "resistivity_times_mean_free_path_along_worst_axis_1e-16_ohm_m2": 676}, "structure": {"cell": {"a": 5.802, "b": 10.778, "c": 8.561, "beta": 107.77}, "sites": [["Ca", "4e", 0.0332, 0.0978, 0.1758], ["Bi", "4e", 0.4747, 0.1017, 0.8448], ["Ti", "4e", 0.3774, 0.6188, 0.053], ["O", "4e", 0.2164, 0.7336, 0.5077], ["O", "4e", 0.2263, 0.5373, 0.1818], ["O", "4e", 0.2775, 0.036, 0.0101], ["O", "4e", 0.3367, 0.2071, 0.3426], ["O", "4e", 0.352, 0.541, 0.853]], "relaxed_in": "r²SCAN", "starting_structure": "a calculated one from the Materials Project"}, "ground_state": {"method": "r²SCAN", "program": "dft", "energy_above_hull_meV_per_atom": 137, "magnetic_order": "none"}, "notes_on_the_results": {"notes": ["The plasma frequency is 0.95 eV along b, 0.80 at 2° from c and 0.30 at 2° from the normal to the bc plane, with a root mean square of 0.74. On their own k-mesh, these sums have 0.13 states per eV and atom at the Fermi level.", "The resistivity times λ is 102 × 10⁻¹⁶ Ω m² along b, 130 at 2° from c and 676 at 2° from the normal to the bc plane, with a harmonic mean of 158.", "The remaining notes are on the crystal's structure and ground state.", "Learned potentials relaxed some other structures of this formula and put them higher, and DFT didn't calculate them, so one may still be lower.", "The ground state's Fermi level lies about 0.5 eV above a gap of about 0.9 eV, with 4 electrons between them for every 32 atoms, and about 0.6 eV below a gap of about 2.7 eV, with 4 holes between them for every 32 atoms."]}, "run_times": {"this_property": ["r²SCAN single point with band energies, 8 runs (32 atoms, 90 k-points): from 32 s (bands at 52 k-points) to 3.2 min (bands at 320 k-points) on 16 vCPUs, summing to 12 min.", "BoltzTraP2, band interpolation and Boltzmann transport, 4 runs (32 atoms, 4 bands): from 2 s (52 irreducible k-points) to 5 s (885 irreducible k-points) on 4 vCPUs (AMD EPYC), summing to 13 s.", "Together these used 3.3 vCPU-hours."]}}